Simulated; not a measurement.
{"formula": "In8SnBi6", "space_group": "R-3", "property": "orbital make-up of the electronic states", "method": {"name": "r²SCAN+rVV10, with Löwdin's projections of the states", "program": "our DFT code", "known_error": "In our tests on 61 crystals, our DFT code and VASP agreed within 0.05 eV on a centre and 1 point on a share nine times in ten, but another choice of orbitals often changes a share by 10 to 60% of itself, and typically moves a centre by 0.1 eV, or by 0.3 for an early metal's d and 0.7 for a metal's p."}, "notes": ["Our DFT code projects the states on free atoms' orbitals, made orthogonal by Löwdin's method, and our own script averages over energy, so counts and shares are approximate.", "A shell's centre is the mean energy of the middle 80% of its filled states, over all its element's atoms, and its marks are the means around their 10% and 90% points. Its count includes its share of the bonds, so a formally empty shell has one too.", "Energies are from the Fermi level, and states are counted down to −17 eV. A shell may have gaps between its marks, so its centre is a mean and needn't be a level. Weight in a distant band can pull a mark far out, and the centre too.", "Densities of states are of both spins, and are converged to about 5%, except beside narrow peaks and in dips. Those at the Fermi level are averaged over about 0.1 eV, so beside a steep edge they take in its tail.", "The rest of the states lies in shells that aren't named, such as most elements' outer s, or in no orbital, as between the atoms.", "These states are calculated without spin–orbit coupling, which would split Bi 6p, In 5p and Sn 5p."], "structure": {"cell": {"a": 8.039, "c": 25.135}, "sites": [["In", "6c", 0, 0, 0.3338], ["In", "18f", 0.0006, 0.3343, 0.2017], ["Sn", "3a", 0, 0, 0], ["Bi", "18f", -0.0013, 0.3307, 0.0687]], "relaxed_in": "r²SCAN+rVV10", "starting_structure": "a calculated one from the Alexandria database"}, "values": {"filled_shells": {"In 5s": {"electrons_per_atom": 1.4, "centre_eV": -4.91, "lower_mark_eV": -8.0, "upper_mark_eV": -1.1}, "In 5p": {"electrons_per_atom": 1.7, "centre_eV": null, "lower_mark_eV": null, "upper_mark_eV": -0.7}, "Sn 5s": {"electrons_per_atom": 1.7, "centre_eV": -6.67, "lower_mark_eV": -9.3, "upper_mark_eV": -1.9}, "Sn 5p": {"electrons_per_atom": 2.3, "centre_eV": -2.88, "lower_mark_eV": null, "upper_mark_eV": -0.6}, "Bi 6s": {"electrons_per_atom": 1.7, "centre_eV": -10.91, "lower_mark_eV": -12.0, "upper_mark_eV": -5.3}, "Bi 6p": {"electrons_per_atom": 3.2, "centre_eV": -2.95, "lower_mark_eV": -6.4, "upper_mark_eV": -0.7}}, "states_at_the_fermi_level_per_eV_per_atom": 0.43, "mean_states_per_eV_per_atom_in_ranges_from_the_fermi_level": {"−1.5 to 0 eV": 0.48, "−0.3 to 0 eV": 0.41, "0 to 0.3 eV": 0.46, "0 to 1.5 eV": 0.48}, "shares_at_the_fermi_level_percent": {"Bi 6p": 32, "In 5p": 32, "In 5s": 19, "Sn 5p": 8, "Bi 6s": 5, "Sn 5s": 1, "the rest": 2}, "states_at_the_fermi_level_per_eV_per_atom_of_its_element": {"In 5s": 0.16, "In 5p": 0.26, "Sn 5s": 0.07, "Sn 5p": 0.54, "Bi 6s": 0.05, "Bi 6p": 0.35}}, "ground_state": {"method": "r²SCAN+rVV10", "program": "our DFT code", "energy_above_hull_meV_per_atom": 78, "magnetic_order": "none"}, "notes_on_the_results": {"notes": ["Part of In 5p lies far down, among the s bands, which pull its lower mark down to −11.1 eV, and can pull its centre too, which comes out at −3.68 eV, so neither is given as a value.", "Part of Sn 5p lies far down, among the s bands, which pull its lower mark down to −9.2 eV, so that isn't given as a value.", "Within 1.5 eV of the Fermi level the density of states, per eV and atom and averaged over about 0.1 eV, is highest (0.65) at −1.30 eV. Within 1.5 eV of the Fermi level it is lowest (0.39) at −0.80 eV."]}, "run_times": {"this_property": ["Our DFT code, r²SCAN+rVV10 single point with density of states (15 atoms, 6×6×6 k-mesh, 10×10×10 k-mesh for the density of states): 1.7 min on 16 vCPUs (Intel Xeon)."]}}